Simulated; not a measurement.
{"formula": "BaRh2Ge2", "space_group": "I4/mmm", "property": "electric field gradients and quadrupole couplings", "method": {"name": "r²SCAN", "program": "dft", "known_error": "In our tests on 74 crystals, 83 quadrupole couplings of various elements lay typically 10% from the measured ones, and within 25% four times in five, though small ones can be far off."}, "notes": ["The gradients are for atoms at rest. Vzz is the tensor's principal value of largest size. A coupling is the size of eQVzz/h, for the isotope's tabulated quadrupole moment Q (Stone, IAEA, INDC(NDS)-0833, 2021)."], "caution": "Some of these results are doubtful; see the notes after them.", "values": {"sites": {"Ba": {"Vzz_1e21_V_per_m2": -12.5, "asymmetry": 0.0, "Vzz_axis": "along c", "isotope": "137Ba", "quadrupole_coupling_size_MHz": 71.5, "highest_NQR_line_MHz": 35.7}, "Rh": {"Vzz_1e21_V_per_m2": 0.94, "asymmetry": 0.0}, "Ge": {"Vzz_1e21_V_per_m2": 3.51, "asymmetry": 0.0, "isotope": "73Ge", "quadrupole_coupling_size_MHz": 16.6, "highest_NQR_line_MHz": 2.77}}}, "structure": {"cell": {"a": 4.186, "c": 12.217}, "sites": [["Ba", "2a", 0, 0, 0], ["Rh", "4d", 0, 0.5, 0.25], ["Ge", "4e", 0, 0, 0.3513]], "relaxed_in": "r²SCAN", "starting_structure": "a calculated one from the Materials Project"}, "ground_state": {"method": "r²SCAN", "program": "dft", "energy_above_hull_meV_per_atom": 0, "magnetic_order": "none"}, "notes_on_the_results": {"notes": ["At Rh and Ge, a coarser mesh of k-points may change the gradient by up to a quarter, or by 0.04 × 10²¹ V/m² where it is small.", "The remaining notes are on the crystal's structure and ground state.", "Learned potentials relaxed some other structures of this formula and put them higher, and DFT didn't calculate them, so one may still be lower."]}, "run_times": {"this_property": ["r²SCAN single point with electric field gradients, 2 runs (5 atoms): 13 s (1,728 k-points) and 32 s (4,000 k-points) on 4 vCPUs."]}}